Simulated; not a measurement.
{"formula": "C14H12N2O10Zn", "space_group": "P2_1/c", "property": "electric field gradients and quadrupole couplings", "method": {"name": "r²SCAN+rVV10", "program": "dft", "known_error": "In our tests on 74 crystals, 83 quadrupole couplings of various elements lay typically 10% from the measured ones, and within 25% four times in five, though small ones can be far off."}, "notes": ["The gradients are for atoms at rest. Vzz is the tensor's principal value of largest size. A coupling is the size of eQVzz/h, for the isotope's tabulated quadrupole moment Q (Stone, IAEA, INDC(NDS)-0833, 2021). A site's number counts its element's sites in the structure's order.", "Our tests had no ²H, and no ¹⁴N in a molecule. Where water or a CH₃, NH₃ or NH₄ group turns, a measured coupling is an average, and can be far smaller.", "The remaining notes are on the crystal's structure and ground state.", "In a crystal of molecules, the gap in r²SCAN+rVV10 was typically 35 to 45% narrower than by G₀W₀ in our tests."], "caution": "Some of these results are doubtful; see the notes after them.", "structure": {"cell": {"a": 9.224, "b": 7.824, "c": 12.845, "beta": 129.54}, "sites": [["N", "4e", 0.2037, 0.1597, 0.0356], ["H", "4e", 0.0045, 0.1279, 0.2008], ["H", "4e", 0.0342, 0.1287, 0.4649], ["H", "4e", 0.1077, 0.5481, 0.743], ["H", "4e", 0.289, 0.5696, 0.0187], ["H", "4e", 0.3485, 0.1078, 0.812], ["H", "4e", 0.4002, 0.5562, 0.8805], ["Zn", "2a", 0, 0, 0], ["C", "4e", 0.1739, 0.1741, 0.5094], ["C", "4e", 0.2846, 0.6309, 0.3208], ["C", "4e", 0.3139, 0.0661, 0.538], ["C", "4e", 0.3672, 0.6052, 0.6093], ["C", "4e", 0.37, 0.0872, 0.0897], ["C", "4e", 0.4804, 0.6872, 0.38], ["C", "4e", 0.4862, 0.1373, 0.5935], ["O", "4e", 0.0935, 0.0605, 0.2], ["O", "4e", 0.1762, 0.7368, 0.3105], ["O", "4e", 0.2219, 0.6672, 0.583], ["O", "4e", 0.2311, 0.025, 0.7831], ["O", "4e", 0.4925, 0.1958, 0.8502]], "relaxed_in": "r²SCAN+rVV10", "starting_structure": "a measured one from the Crystallography Open Database"}, "values": {"sites": {"N": {"Vzz_1e21_V_per_m2": -7.49, "asymmetry": 0.16, "Vzz_axis": "at 58° to its shortest bond (to C)", "isotope": "14N", "quadrupole_coupling_size_MHz": 3.7, "highest_NQR_line_MHz": 2.92}, "H1": {"Vzz_1e21_V_per_m2": 3.4, "asymmetry": 0.11, "isotope": "2H", "quadrupole_coupling_size_MHz": 0.235, "highest_NQR_line_MHz": 0.183}, "H2": {"Vzz_1e21_V_per_m2": 2.78, "asymmetry": 0.07, "isotope": "2H", "quadrupole_coupling_size_MHz": 0.192, "highest_NQR_line_MHz": 0.147}, "H3": {"Vzz_1e21_V_per_m2": 3.66, "asymmetry": 0.1, "isotope": "2H", "quadrupole_coupling_size_MHz": 0.253, "highest_NQR_line_MHz": 0.196}, "H4": {"Vzz_1e21_V_per_m2": 2.8, "asymmetry": 0.05, "isotope": "2H", "quadrupole_coupling_size_MHz": 0.193, "highest_NQR_line_MHz": 0.148}, "H5": {"Vzz_1e21_V_per_m2": 0.77, "asymmetry": 0.47, "isotope": "2H", "quadrupole_coupling_size_MHz": 0.054, "highest_NQR_line_MHz": 0.046}, "H6": {"Vzz_1e21_V_per_m2": 2.81, "asymmetry": 0.04, "isotope": "2H", "quadrupole_coupling_size_MHz": 0.194, "highest_NQR_line_MHz": 0.148}, "Zn": {"Vzz_1e21_V_per_m2": -7.03, "asymmetry": 0.39, "isotope": "67Zn", "quadrupole_coupling_size_MHz": 20.7, "highest_NQR_line_MHz": 6.05}, "C1": {"Vzz_1e21_V_per_m2": 3.48, "asymmetry": 0.74}, "C2": {"Vzz_1e21_V_per_m2": 3.56, "asymmetry": 0.4}, "C3": {"Vzz_1e21_V_per_m2": 3.68, "asymmetry": 0.14}, "C4": {"Vzz_1e21_V_per_m2": 3.43, "asymmetry": 0.12}, "C5": {"Vzz_1e21_V_per_m2": 2.22, "asymmetry": 0.64}, "C6": {"Vzz_1e21_V_per_m2": 2.17, "asymmetry": 0.6}, "C7": {"Vzz_1e21_V_per_m2": 4.34, "asymmetry": 0.2}, "O1": {"Vzz_1e21_V_per_m2": -12.9, "asymmetry": 0.82, "isotope": "17O", "quadrupole_coupling_size_MHz": 7.98, "highest_NQR_line_MHz": 2.18}, "O2": {"Vzz_1e21_V_per_m2": -13.7, "asymmetry": 0.38, "isotope": "17O", "quadrupole_coupling_size_MHz": 8.46, "highest_NQR_line_MHz": 2.47}, "O3": {"Vzz_1e21_V_per_m2": -11.7, "asymmetry": 0.67, "isotope": "17O", "quadrupole_coupling_size_MHz": 7.21, "highest_NQR_line_MHz": 2.02}, "O4": {"Vzz_1e21_V_per_m2": 10.8, "asymmetry": 0.49, "isotope": "17O", "quadrupole_coupling_size_MHz": 6.71, "highest_NQR_line_MHz": 1.93}, "O5": {"Vzz_1e21_V_per_m2": -10.8, "asymmetry": 0.83, "isotope": "17O", "quadrupole_coupling_size_MHz": 6.7, "highest_NQR_line_MHz": 1.82}}}, "ground_state": {"method": "r²SCAN+rVV10", "program": "dft", "energy_above_hull_meV_per_atom": 174, "magnetic_order": "none"}, "notes_on_the_results": {"notes": ["By Löwdin's projections, N's p orbital along the axis of Vzz holds 1.59 electrons, and the two across it 1.19 each on average. These counts move charge from anions to cations, so they compare only between sites with like neighbours, and to about 0.03 electron. In our tests such counts followed large changes of a gradient, but not always those of about 10%.", "Where the asymmetry is near 1, Vzz's sign and axis say little.", "The remaining notes are on the crystal's structure and ground state.", "Its volume ends 5% smaller than in the measured structure from which it began. The calculation leaves out thermal and zero-point expansion."]}, "run_times": {"this_property": ["r²SCAN+rVV10 single point with electric field gradients (78 atoms, 54 k-points): 35 s on 16 vCPUs (Intel Xeon).", "r²SCAN+rVV10 single point (78 atoms, 54 k-points): 34 s on 16 vCPUs (AMD EPYC).", "Together these used 18 vCPU-minutes."]}}